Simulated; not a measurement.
{"formula": "TiNiPdZn", "space_group": "I-4m2", "property": "relaxed structure and formation energy", "method": {"name": "r²SCAN", "program": "dft", "known_error": "On alloys and other crystals with few anions or none in our tests, it missed measured formation enthalpies by 0.05 eV per atom and volumes by 1.5% on average. Its competing phases and elements may have used any of our builds. Put on one zero, their energies agreed within 0.13 meV per atom in nine of ten, but about one magnetic run in fifty ended in another state."}, "notes": ["A learned potential took the relaxation's first steps, and DFT finished it. No distortion of lower symmetry was looked for, except any that an order of spins or orbitals brings, so the crystal may be unstable against one.", "The hull is built from a list of measured and predicted phases of these elements, in the same method. Most of those were relaxed by a learned potential and then loosely by DFT, which in a few left the potential's cell as it was.", "In our tests the cohesive energies of 22 transition metals missed by 0.4 eV per atom on average, and a compound carries its elements' errors in proportion.", "The states at the Fermi level are averaged over about 0.1 eV.", "Our list of phases has no other structure of this formula, so none was compared."], "values": {"formation_energy_eV_per_atom": -0.492, "energy_above_hull_meV_per_atom": 29, "cohesive_energy_eV_per_atom": 4.22, "band_gap_eV": 0.0, "states_at_fermi_level_per_eV_per_atom": 0.27, "unenhanced_sommerfeld_coefficient_mJ_per_K2_per_mol_of_atoms": 0.64, "density_g_per_cm3": 8.61, "volume_Å3_per_atom": 13.42, "magnetic_order": "none", "dimensions_of_bonding": 3, "is_polar": false, "nearest_neighbours_Å": {"Ni–Zn": 2.64, "Ti–Ni": 2.64, "Ti–Pd": 2.64}, "neighbours": {"Ti": "4 Ni at 2.64 Å, 4 Pd at 2.64 Å and 4 Zn at 2.72 Å [cuboctahedron]", "Ni": "4 Ti at 2.64 Å, 4 Zn at 2.64 Å and 4 Pd at 2.72 Å [cuboctahedron]", "Pd": "4 Ti at 2.64 Å, 4 Zn at 2.64 Å and 4 Ni at 2.72 Å [cuboctahedron]", "Zn": "4 Ni at 2.64 Å, 4 Pd at 2.64 Å and 4 Ti at 2.72 Å [cuboctahedron]"}, "shortest_distances_of_other_pairs_Å": {"Ti–Ti": 3.84, "Ni–Ni": 3.84, "Pd–Pd": 3.84, "Zn–Zn": 3.84}, "lowest_mixture_of_other_formulas": [{"formula": "TiNi2Zn", "space_group": "Fm-3m", "share_of_atoms": 0.5, "formation_energy_eV_per_atom": -0.41, "structure_is_from": "the Materials Project"}, {"formula": "TiPd2Zn", "space_group": "I4/mmm", "share_of_atoms": 0.5, "formation_energy_eV_per_atom": -0.634, "structure_is_from": "Alexandria"}], "energy_above_that_mixture_meV_per_atom": 29}, "structure": {"cell": {"a": 3.845, "c": 7.262}, "sites": [["Ti", "2a", 0, 0, 0], ["Ni", "2c", 0, 0.5, 0.25], ["Pd", "2d", 0, 0.5, 0.75], ["Zn", "2b", 0, 0, 0.5]], "relaxed_in": "r²SCAN", "before_relaxation": {"source": "a calculated one from the Alexandria database", "space_group": "I-4m2", "cell": {"a": 3.884, "c": 7.347}, "sites": [["Ti", "2a", 0, 0, 0], ["Ni", "2c", 0, 0.5, 0.25], ["Pd", "2d", 0, 0.5, 0.75], ["Zn", "2b", 0, 0, 0.5]]}}, "notes_on_the_results": {"notes": ["The formation energy is relative to ω-Ti (lower in r²SCAN than its usual form), ferromagnetic fcc Ni, fcc Pd (ferromagnetic in r²SCAN, unlike the real metal; the moments lower that metal by about 10 meV per Pd atom) and hcp Zn.", "No lower state came from starting with parallel or opposed spins.", "Its electrons could fill whole bands, but these overlap the next by at least 0.78 eV."]}, "run_times": {"relaxation_and_ground_state": ["The learned potential PET-OMat, first guess at the structure, which DFT may not use (4 atoms): 9 s on 4 vCPUs (AMD EPYC).", "r²SCAN single point, 8 runs: from 7 s (4 atoms, 200 k-points, spin-polarised) to 26 s (8 atoms, 300 k-points, spin-polarised, light settings) on 4 vCPUs (AMD EPYC), summing to 1.9 min.", "r²SCAN relaxation (4 atoms, 800 k-points, 5 steps): 14 s on 4 vCPUs (AMD EPYC).", "r²SCAN relaxation (4 atoms, 3,888 k-points, 4 steps): 16 s on 16 vCPUs (AMD EPYC).", "r²SCAN single point with band energies (4 atoms, 800 k-points, bands at 336 k-points): 20 s on 4 vCPUs (AMD EPYC).", "Together these used 15 vCPU-minutes."]}}